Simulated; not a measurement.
{"formula": "LaNi4Cu", "space_group": "P-6m2", "property": "Bader charges", "method": {"name": "r²SCAN, with Bader's analysis of the density", "program": "our DFT code", "known_error": "In our tests on over 100 crystals, our DFT code's and VASP's mean charges of an element differed by 0.01 e in the median, and by about 0.3 e at most, in perchlorates, where our DFT code's match a calculation with all the electrons."}, "notes": ["A Bader charge is not an oxidation state: in a salt it's usually smaller, and in an alloy it also counts how the atoms share the space.", "Our own script averages the atoms' charges, and gives any maximum of the density on a bond between two like atoms of a non-metal or metalloid to those atoms.", "Electrons between the atoms, as in an electride, count as an atom's unless the density has a maximum there."], "caution": "The crystal's structure or ground state is in some doubt; see the notes after the results.", "values": {"mean_charges_e": {"La": 1.46, "Ni": -0.31, "Cu": -0.22}, "mean_basin_volumes_Å3": {"La": 19.4, "Ni": 13.3, "Cu": 12.4}}, "structure": {"cell": {"a": 5.003, "c": 3.935}, "sites": [["La", "1a", 0, 0, 0], ["Ni", "1c", "1/3", "2/3", 0], ["Ni", "3k", 0.4993, 0.5007, 0.5], ["Cu", "1e", "2/3", "1/3", 0]], "relaxed_in": "r²SCAN", "starting_structure": "a calculated one from the Materials Project"}, "ground_state": {"method": "r²SCAN", "program": "our DFT code", "energy_above_hull_meV_per_atom": 2, "magnetic_order": "ferromagnetic"}, "notes_on_the_results": {"notes": ["The remaining notes are on the crystal's structure and ground state.", "DFT often gives a metal weak moments that the real one lacks, so this one's may not be real."]}, "run_times": {"this_property": ["Our DFT code, r²SCAN single point with Bader charges (6 atoms, 1,300 k-points, spin-polarised): 97 s on 4 vCPUs (AMD EPYC)."]}}